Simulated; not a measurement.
{"formula": "Ti(PO4)F", "space_group": "C2/c", "property": "phonon spectrum", "method": {"name": "harmonic phonons by finite displacements in r²SCAN", "program": "The DFT code for the forces and phonopy 4.13 for the dynamical matrices, with our own scripts for the force constants, their interpolation and the sums", "known_error": "In our tests of r²SCAN on insulators without moments, the highest optical frequency at Γ, without any longitudinal shift, was typically 1.3% from the measured one (91 crystals) and the entropy at 298 K 1.2% (62), with nine in ten within about 6 and 4%, but one soft polar mode was 30% too low. Those tests had phonopy's usual interpolation, and not this one, which hasn't been tested against measurement. It's least sure for the softest sound waves, which it can make too stiff or too soft, and so for the displacements, above all in layers, chains or molecules."}, "notes": ["The force constants are from frozen waves at 6 distinct wavevectors, on a superlattice that is at least 10 Å across. One further wave was calculated apart, and the interpolation doesn't use it.", "The LO–TO splitting is from Born charges and ε∞ found by perturbation theory with r²SCAN.", "The optical frequencies at Γ are without the shift of the longitudinal modes.", "The sums over the modes are given whether or not the crystal survives to each temperature, and leave out anharmonicity and thermal expansion.", "An instability between the calculated wavevectors could be missed, as could a weak one to a uniform strain.", "The Debye temperature is that of a Debye spectrum with the same mean frequency, and can lie far from the usual one, which rests on the sound waves.", "Wavevectors q are in the reciprocal axes of the conventional cell.", "The remaining notes are on the crystal's structure and ground state.", "In a wide-gap oxide of Ti, V, Nb, Ta, Mo or W, the gap in r²SCAN is typically 0 to 15% below the measured edge of absorption, by our tests."], "values": {"has_imaginary_modes": false, "highest_frequency_cm-1": 1214, "optical_frequencies_at_gamma_cm-1": [100, 123, 136, 169, 175, 191, 205, 206, 240, 272, 272, 275, 293, 301, 306, 342, 376, 389, 403, 408, 415, 444, 451, 474, 503, 546, 570, 599, 627, 628, 633, 952, 973, 990, 992, 995, 1051, 1074, 1148], "highest_longitudinal_frequency_at_gamma_cm-1": 1213, "frequencies_at_zone_boundary_cm-1": {"q = (1/2, 1/2, 1/2)": [58, 87, 98, 120, 128, 167, 175, 184, 193, 197, 231, 246, 262, 277, 282, 284, 298, 306, 345, 374, 381, 408, 416, 420, 450, 473, 500, 503, 539, 580, 596, 609, 639, 661, 956, 979, 991, 996, 1041, 1072, 1105, 1206], "q = (1, 0, 0)": [69, 89, 129, 136, 137, 162, 182, 199, 206, 231, 249, 258, 268, 275, 277, 291, 297, 300, 353, 373, 385, 386, 402, 405, 470, 476, 488, 505, 516, 594, 609, 628, 629, 642, 953, 988, 990, 1003, 1049, 1054, 1151, 1173], "q = (1/2, 1/2, 0)": [79, 102, 129, 130, 157, 162, 172, 191, 201, 216, 238, 243, 259, 268, 294, 296, 334, 352, 356, 364, 381, 388, 396, 416, 439, 442, 496, 497, 545, 567, 620, 624, 648, 663, 959, 976, 992, 993, 1051, 1055, 1118, 1187], "q = (0, 0, 1/2)": [86, 86, 124, 124, 151, 151, 157, 157, 185, 185, 219, 219, 268, 268, 298, 298, 346, 346, 355, 355, 406, 406, 416, 416, 444, 444, 540, 540, 548, 548, 608, 608, 642, 642, 973, 973, 990, 990, 1061, 1061, 1148, 1148], "q = (1, 0, 1/2)": [94, 94, 145, 145, 174, 174, 209, 209, 218, 218, 249, 249, 267, 267, 291, 291, 332, 332, 360, 360, 374, 374, 400, 400, 442, 442, 492, 492, 570, 570, 608, 608, 651, 651, 968, 968, 998, 998, 1050, 1050, 1163, 1163]}, "dispersion_cm-1": {"(ζ, 0, 0)": {"ζ = 0": [0, 0, 0, 100, 135, 136, 169, 175, 197, 205, 206, 240, 273, 275, 276, 301, 306, 328, 376, 386, 389, 408, 415, 444, 451, 474, 503, 520, 546, 586, 599, 628, 632, 633, 973, 981, 990, 992, 1051, 1074, 1139, 1148], "ζ = 1/2*": [95, 108, 131, 141, 156, 168, 170, 178, 222, 226, 233, 237, 254, 275, 278, 288, 347, 353, 354, 372, 385, 395, 397, 415, 440, 445, 483, 527, 556, 557, 603, 608, 648, 649, 977, 982, 991, 1001, 1048, 1058, 1144, 1151], "ζ = 1": [69, 89, 129, 136, 137, 162, 182, 199, 206, 231, 249, 258, 268, 275, 277, 291, 297, 300, 353, 373, 385, 386, 402, 405, 470, 476, 488, 505, 516, 594, 609, 628, 629, 642, 953, 988, 990, 1003, 1049, 1054, 1151, 1173]}, "(0, ζ, 0)": {"ζ = 0": [0, 0, 0, 100, 123, 136, 169, 176, 191, 205, 206, 240, 272, 275, 293, 301, 306, 322, 342, 384, 389, 403, 408, 416, 444, 473, 503, 546, 565, 570, 599, 627, 628, 639, 952, 990, 992, 995, 1049, 1074, 1148, 1166], "ζ = 1/2*": [63, 76, 92, 119, 149, 163, 175, 184, 212, 216, 232, 235, 257, 276, 285, 290, 312, 316, 352, 377, 382, 404, 407, 409, 451, 460, 502, 524, 528, 583, 595, 620, 630, 654, 969, 981, 984, 1008, 1040, 1077, 1134, 1163], "ζ = 1": [69, 89, 129, 136, 137, 162, 182, 199, 206, 231, 249, 258, 268, 275, 277, 291, 297, 300, 353, 373, 385, 386, 402, 405, 470, 476, 488, 505, 516, 594, 609, 628, 629, 642, 953, 988, 990, 1003, 1049, 1054, 1151, 1173]}, "(0, 0, ζ)": {"ζ = 0": [0, 0, 0, 100, 134, 136, 169, 175, 197, 205, 206, 240, 273, 275, 291, 301, 306, 308, 376, 380, 389, 408, 415, 444, 451, 474, 503, 541, 546, 587, 599, 628, 628, 633, 970, 973, 990, 992, 1051, 1074, 1143, 1148], "ζ = 1/4*": [44, 70, 89, 113, 142, 142, 159, 171, 194, 198, 205, 237, 267, 279, 292, 295, 304, 332, 369, 389, 390, 409, 409, 440, 444, 451, 522, 541, 544, 570, 604, 617, 635, 642, 971, 974, 989, 991, 1054, 1070, 1145, 1148], "ζ = 1/2": [86, 86, 124, 124, 151, 151, 157, 157, 185, 185, 219, 219, 268, 268, 298, 298, 346, 346, 355, 355, 406, 406, 416, 416, 444, 444, 540, 540, 548, 548, 608, 608, 642, 642, 973, 973, 990, 990, 1061, 1061, 1148, 1148]}}, "density_of_states": {"bin_width_cm-1": 100, "percent_of_modes": [4, 16, 18, 13, 12, 8, 9, 0, 0, 9, 6, 5, 0]}, "mean_frequency_cm-1": 475, "mean_frequency_by_element_cm-1": {"Ti": 328, "P": 634, "O": 513, "F": 311}, "debye_temperature_of_the_mean_frequency_K": 911, "widest_gap_cm-1": 282, "branch_groups": [{"branches": 34, "range_cm-1": [0, 670], "kinetic_energy_percent": {"O": 54, "F": 18, "Ti": 17, "P": 11}}, {"branches": 4, "range_cm-1": [952, 1008], "kinetic_energy_percent": {"O": 61, "P": 38}}, {"branches": 2, "range_cm-1": [1033, 1077], "kinetic_energy_percent": {"O": 92}}, {"branches": 2, "range_cm-1": [1102, 1214], "kinetic_energy_percent": {"O": 67, "P": 31}}], "zero_point_energy_meV_per_atom": 88.4, "vibrational_free_energy_meV_per_atom": {"50 K": 88, "100 K": 87, "200 K": 80, "298 K": 67, "600 K": -5, "1000 K": -152}, "vibrational_entropy_J_per_K_mol_atoms": {"50 K": 0.8, "100 K": 3.4, "200 K": 9.8, "298 K": 15.7, "600 K": 29.3, "1000 K": 41.0}, "isochoric_heat_capacity_J_per_K_mol_atoms": {"50 K": 1.9, "100 K": 6.1, "200 K": 12.7, "298 K": 16.6, "600 K": 21.8, "1000 K": 23.7}, "isochoric_specific_heat_at_298_K_J_per_g_K": 0.719, "mean_on_site_force_constant_N_per_m": {"Ti": 395, "P": 963, "O": 352, "F": 130}, "rms_displacement_along_one_axis_at_298_K_Å": {"Ti": 0.071, "P": 0.069, "O": 0.093, "F": 0.098}, "rms_displacement_along_one_axis_at_0_K_Å": {"Ti": 0.04, "P": 0.04, "O": 0.058, "F": 0.06}, "rms_displacement_by_axis_at_298_K_Å": {"Ti": {"a": 0.066, "b": 0.08, "c": 0.066}, "P": {"a": 0.064, "b": 0.068, "c": 0.065}, "O": {"a": 0.092, "b": 0.088, "c": 0.093}, "F": {"a": 0.108, "b": 0.099, "c": 0.107}}}, "structure": {"cell": {"a": 7.334, "b": 7.123, "c": 7.317, "beta": 118.73}, "sites": [["Ti", "4c", 0.25, 0.25, 0], ["P", "4e", 0, 0.1286, 0.25], ["O", "8f", 0.1034, 0.2538, 0.1567], ["O", "8f", 0.1644, -0.0027, 0.9199], ["F", "4e", 0, 0.6685, 0.25]], "relaxed_in": "r²SCAN", "starting_structure": "a calculated one from the Materials Project"}, "ground_state": {"method": "r²SCAN", "program": "dft", "energy_above_hull_meV_per_atom": 0, "magnetic_order": "none"}, "notes_on_the_results": {"notes": ["For the interpolation, each force constant, apart from the dipoles' part, which is summed by Ewald's method, is shared among its pair's periodic images, with weights that fall as the seventh power of their distance, and the shares are then adjusted to meet Born and Huang's conditions of rotational invariance and zero stress. That leaves the modes at the superlattice's own wavevectors as they were calculated.", "Calculated apart, the lowest mode is 52 cm⁻¹ at q = (0, 2/5, 0), where the interpolation gives 53.", "The zone's boundary is listed only where a wave doubles the cell. The softest mode there has 47% of its kinetic energy on Ti, 34% on O and 12% on F. Ti moves furthest.", "The dispersion's lines are in the reciprocal axes of the conventional cell, and run from Γ up to the wave that doubles the primitive cell. A point with * is interpolated, which is least sure for the lowest branches, and can make a real mode imaginary, or an imaginary one real. At ζ = 0 the longitudinal modes have their shift for that direction."]}, "run_times": {"this_property": ["r²SCAN single point, 27 runs (14 atoms, 128 k-points): 17 to 26 s each on 4 vCPUs (AMD EPYC), summing to 11 min.", "r²SCAN single point, 93 runs: from 7 s (14 atoms, 160 k-points) to 78 s (70 atoms, 32 k-points) on 16 vCPUs (AMD EPYC), summing to 31 min.", "r²SCAN DFPT permittivity and Born charges with their ground state (14 atoms, 60 k-points, further k-points of its own for the field's response): 17 s on 16 vCPUs (AMD EPYC).", "phonopy, phonon spectrum and thermal properties from given force constants (14 atoms): 5 s on 4 vCPUs (AMD EPYC).", "phonopy, phonon spectrum and thermal properties from given force constants (14 atoms): 35 s on 1 vCPU (Intel Xeon).", "phonopy, phonon density of states from given force constants (14 atoms): 13 s on 1 vCPU (Intel Xeon).", "phonopy, phonon dispersion from given force constants (14 atoms): 1 s on 1 vCPU (Intel Xeon).", "Together these used 9.0 vCPU-hours."]}}